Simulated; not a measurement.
{"formula": "ZnGa8Al5", "space_group": "I-4", "property": "relaxed structure and formation energy", "method": {"name": "r²SCAN", "program": "dft", "known_error": "On alloys and other crystals with few anions or none in our tests, it missed measured formation enthalpies by 0.05 eV per atom and volumes by 1.5% on average. Its competing phases and elements may have used any of our builds. Put on one zero, their energies agreed within 0.13 meV per atom in nine of ten, but about one magnetic run in fifty ended in another state."}, "notes": ["The hull is built from a list of measured and predicted phases of these elements, in the same method. Most of those were relaxed by a learned potential and then loosely by DFT, which in a few left the potential's cell as it was.", "The states at the Fermi level are averaged over about 0.1 eV.", "A label such as Ga1 counts that element's sites, in the structure's order.", "The formation energy is relative to hcp Zn, α-Ga and fcc Al.", "Our list of phases has no other structure of this formula, so none was compared."], "caution": "Some of these results are doubtful; see the notes after them.", "values": {"formation_energy_eV_per_atom": 0.125, "energy_above_hull_meV_per_atom": 125, "cohesive_energy_eV_per_atom": 2.89, "band_gap_eV": 0.0, "states_at_fermi_level_per_eV_per_atom": 0.35, "unenhanced_sommerfeld_coefficient_mJ_per_K2_per_mol_of_atoms": 0.82, "density_g_per_cm3": 4.94, "volume_Å3_per_atom": 18.2, "magnetic_order": "none", "dimensions_of_bonding": 3, "is_polar": false, "nearest_neighbours_Å": {"Ga–Al": 2.59, "Ga–Ga": 2.63, "Zn–Ga": 2.64}, "neighbours": {"Zn": "8 Ga (4 at 2.64 and 4 at 3.26 Å) and 4 Al at 3.25 Å", "Ga1": "6 Ga at 2.63 to 3.19 Å, 1 Zn at 2.64 Å and 3 Al (1 at 2.86, 1 at 3.04 and 1 at 3.06 Å)", "Ga2": "5 Al at 2.59 to 2.90 Å, 3 Ga (1 at 2.63, 1 at 2.66 and 1 at 2.86 Å) and 1 Zn at 3.26 Å", "Al1": "8 Ga (4 at 2.64 and 4 at 3.04 Å) and 4 Al at 3.06 Å", "Al2": "6 Ga at 2.59 to 3.06 Å, 4 Al (2 at 2.82, 1 at 3.06 and 1 at 3.17 Å) and 1 Zn at 3.25 Å"}, "lowest_mixture_of_other_formulas": [{"formula": "Ga", "share_of_atoms": 0.571}, {"formula": "Al", "share_of_atoms": 0.357}, {"formula": "Zn", "share_of_atoms": 0.071}], "energy_above_that_mixture_meV_per_atom": 125}, "structure": {"cell": {"a": 8.559, "c": 6.955}, "sites": [["Zn", "2a", 0, 0, 0], ["Ga", "8g", 0.0585, 0.1542, 0.3214], ["Ga", "8g", 0.1752, 0.3386, 0.0094], ["Al", "2c", 0, 0.5, 0.25], ["Al", "8g", 0.1512, 0.3932, 0.6271]], "relaxed_in": "r²SCAN", "before_relaxation": {"source": "a calculated one from the Alexandria database", "space_group": "I-4", "cell": {"a": 8.368, "c": 7.415}, "sites": [["Zn", "2a", 0, 0, 0], ["Ga", "8g", 0.0624, 0.1541, 0.3296], ["Ga", "8g", 0.1415, 0.3006, 0.0014], ["Al", "2c", 0, 0.5, 0.25], ["Al", "8g", 0.1103, 0.3525, 0.633]]}}, "notes_on_the_results": {"notes": ["DFT reaches this structure both by itself and after a learned potential has taken the relaxation's first steps. No distortion of lower symmetry was looked for, except any that an order of spins or orbitals brings, so the crystal may be unstable against one.", "The crystal's relaxation moved far from the starting structure.", "No moments survive from a start with parallel spins."]}, "run_times": {"relaxation_and_ground_state": ["The learned potential PET-MAD, first guess at the structure, which DFT may not use (14 atoms): 12 s on 4 vCPUs (AMD EPYC).", "r²SCAN single point, 4 runs (14 atoms): from 20 s (32 k-points, spin-polarised) to 44 s (5×5×5 k-mesh, spin-polarised, light settings) on 4 vCPUs (Intel Xeon), summing to 1.8 min.", "r²SCAN single point (14 atoms, 7×7×7 k-mesh): 8 s on 16 vCPUs (AMD EPYC).", "r²SCAN relaxation, 3 runs (14 atoms): from 5 s (4×4×4 k-mesh, 2 steps) to 13 s (144 k-points, 5 steps) on 16 vCPUs (Intel Xeon), summing to 29 s.", "r²SCAN single point with band energies (14 atoms, 192 k-points, bands at 125 k-points): 12 s on 16 vCPUs (AMD EPYC).", "Together these used 21 vCPU-minutes."]}}